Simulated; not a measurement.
{"formula": "Cr2NiIr2", "space_group": "C2/m", "property": "electric field gradients and quadrupole couplings", "method": {"name": "r²SCAN", "program": "our DFT code", "known_error": "These runs use our DFT code's usual PAW data, as the ground state did."}, "notes": ["The gradients are for atoms at rest. Vzz is the tensor's principal value of largest size. A coupling is the size of eQVzz/h, for the isotope's tabulated quadrupole moment Q (Stone, IAEA, INDC(NDS)-0833, 2021).", "Spin–orbit coupling is left out, which can move the gradients at and beside Ir. In our tests it moved some heavy elements' by next to nothing, and Bi's in Bi₂Se₃ by over half.", "The gradients are those of the magnetic state, whose order, uneven filling of the orbitals or slight distortion can give a site a gradient or an asymmetry that the structure's symmetry forbids. Where it makes a site's atoms differ, the largest is given. An NQR line leaves out the hyperfine field of that order, which would split it.", "The remaining notes are on the crystal's structure and ground state.", "r²SCAN puts the magnetic metals Cr, Fe and Co too low in energy beside many of their compounds, so one that has been made can seem unstable, most of all where that element is among its competing phases.", "r²SCAN can give a metal moments that are too large, or that the real one lacks, and can choose the wrong order."], "caution": "Some of these results are doubtful; see the notes after them.", "structure": {"cell": {"a": 8.244, "b": 3.72, "c": 5.898, "beta": 134.22}, "sites": [["Cr", "4i", 0.4074, 0, 0.6139], ["Ni", "2a", 0, 0, 0], ["Ir", "4i", 0.2039, 0, 0.7974]], "relaxed_in": "r²SCAN", "starting_structure": "a calculated one from the Alexandria database"}, "values": {"sites": {"Cr": {"Vzz_1e21_V_per_m2": -0.55, "asymmetry": 0.7, "isotope": "53Cr", "quadrupole_coupling_size_MHz": 2.0, "highest_NQR_line_MHz": 1.08}, "Ni": {"Vzz_1e21_V_per_m2": 1.63, "asymmetry": 0.41, "isotope": "61Ni", "quadrupole_coupling_size_MHz": 6.39, "highest_NQR_line_MHz": 3.28}, "Ir": {"Vzz_1e21_V_per_m2": -3.92, "asymmetry": 0.82, "Vzz_axis": "at 70° to its shortest bond (to Cr)", "isotope": "191Ir", "quadrupole_coupling_size_MHz": 77.3, "highest_NQR_line_MHz": 42.8}}}, "ground_state": {"method": "r²SCAN", "program": "our DFT code", "energy_above_hull_meV_per_atom": 107, "magnetic_order": "antiferromagnetic"}, "notes_on_the_results": {"notes": ["By Löwdin's projections in our DFT code, Ir's d orbitals hold 7.96 electrons, and dxy + dx²−y² − (dxz + dyz)/2 − dz² is +0.03, with z along the axis of Vzz. These counts move charge from anions to cations, so they compare only between sites with like neighbours, and to about 0.03 electron. A positive imbalance makes Vzz more positive, but uneven p orbitals, which aren't counted, often outweigh it.", "The gradient at Ir is less sure than the known error says.", "The gradient at Ni is less sure than the known error says. In our repeats of gradients over 0.3 × 10²¹ V/m² that passed our other checks, our DFT code's and VASP's sizes differed by over a quarter at 17 of 48 sites of Ni, against 4% of the sites of most other elements.", "At Cr and Ni, a coarser mesh of k-points may change the gradient by up to a quarter, or by 0.04 × 10²¹ V/m² where it is small.", "Where the asymmetry is near 1, Vzz's sign and axis say little."]}, "run_times": {"this_property": ["Our DFT code, r²SCAN single point with electric field gradients (5 atoms, 6,000 k-points, spin-polarised): 3.7 min on 16 vCPUs (Intel Xeon).", "Our DFT code, r²SCAN single point with electric field gradients on a coarser k-mesh as a check (5 atoms, 2,916 k-points, spin-polarised): 66 s on 16 vCPUs (Intel Xeon).", "Our DFT code, r²SCAN single point (5 atoms, 1,568 k-points, spin-polarised): 87 s on 16 vCPUs (Intel Xeon).", "Together these used 1.7 vCPU-hours."]}}